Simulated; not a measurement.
{"formula": "Ca2Cu15Zn2", "space_group": "R-3m", "property": "Bader charges", "method": {"name": "r²SCAN, with Bader's analysis of the density", "program": "our DFT code", "known_error": "In our tests on over 100 crystals, our DFT code's and VASP's mean charges of an element differed by 0.01 e in the median, and by about 0.3 e at most, in perchlorates, where our DFT code's match a calculation with all the electrons."}, "notes": ["Sites are numbered by element in the order of the structure's list, and are given only where an element's atoms differ by 0.05 e or more.", "A Bader charge is not an oxidation state: in a salt it's usually smaller, and in an alloy it also counts how the atoms share the space.", "Our own script averages the atoms' charges, and gives any maximum of the density on a bond between two like atoms of a non-metal or metalloid to those atoms.", "Electrons between the atoms, as in an electride, count as an atom's unless the density has a maximum there."], "values": {"mean_charges_e": {"Ca": 1.4, "Cu": -0.21, "Zn": 0.16}, "charges_of_unlike_sites_e": {"Cu1": -0.2, "Cu2": -0.18, "Cu3": -0.24}, "mean_basin_volumes_Å3": {"Ca": 13.0, "Cu": 13.9, "Zn": 13.4}}, "structure": {"cell": {"a": 8.527, "c": 12.447}, "sites": [["Ca", "6c", 0, 0, 0.3473], ["Cu", "9d", 0.5, 0, 0.5], ["Cu", "18f", 0.2964, 0, 0], ["Cu", "18h", 0.1649, 0.8351, 0.1776], ["Zn", "6c", 0, 0, 0.1001]], "relaxed_in": "r²SCAN", "starting_structure": "a calculated one from the Alexandria database"}, "ground_state": {"method": "r²SCAN", "program": "our DFT code", "energy_above_hull_meV_per_atom": 17, "magnetic_order": "none"}, "run_times": {"this_property": ["Our DFT code, r²SCAN single point with Bader charges (19 atoms, 400 k-points): 16 s on 16 vCPUs (AMD EPYC)."]}}